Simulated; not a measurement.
{"formula": "La2C2F", "space_group": "C2/c", "property": "Bader charges", "method": {"name": "r²SCAN, with Bader's analysis of the density", "program": "our DFT code", "known_error": "In our tests on over 100 crystals, our DFT code's and VASP's mean charges of an element differed by 0.01 e in the median, and by about 0.3 e at most, in perchlorates, where our DFT code's match a calculation with all the electrons."}, "notes": ["A Bader charge is not an oxidation state: in a salt it's usually smaller, and in an alloy it also counts how the atoms share the space.", "Our own script averages the atoms' charges, and gives any maximum of the density on a bond between two like atoms of a non-metal or metalloid to those atoms.", "Electrons between the atoms, as in an electride, count as an atom's unless the density has a maximum there."], "values": {"mean_charges_e": {"La": 1.68, "C": -1.24, "F": -0.89}, "mean_basin_volumes_Å3": {"La": 23.5, "C": 16.3, "F": 16.5}}, "structure": {"cell": {"a": 13.731, "b": 4.371, "c": 6.727, "beta": 107.55}, "sites": [["La", "8f", 0.1398, 0.1818, 0.1149], ["C", "8f", 0.222, 0.3719, 0.5151], ["F", "4e", 0, 0.909, 0.25]], "relaxed_in": "r²SCAN", "starting_structure": "a calculated one, made by putting other elements into a structure from the Materials Project or the Crystallography Open Database and relaxing it with the learned potential PET-OMat"}, "ground_state": {"method": "r²SCAN", "program": "our DFT code", "energy_above_hull_meV_per_atom": 3, "magnetic_order": "none"}, "run_times": {"this_property": ["Our DFT code, r²SCAN single point with Bader charges (10 atoms, 512 k-points): 15 s on 16 vCPUs (AMD EPYC)."]}}